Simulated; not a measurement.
{"subject": "A step of wet etching: the Ge–Ge bond of GeH₂(GeH₃)–GeH₃, attacked in water by HO₂⁻, as an oxidant, with 3 further water molecules", "context": "The cluster is a free molecule that stands for one site of germanium, with no lattice to hold it. The etchant is met in the SC-1 clean. Clusters and etchants are crossed systematically, so this needn't be a workable etch, and one step's rate isn't a film's etch rate.", "cluster_smiles": "[GeH3][GeH2:1][GeH3:2]", "etchant_smiles": "[O-:3][OH:4]", "numbered_atoms": "1 is the centre, 2 leaves it, and 3 or an atom like it attacks, and parts from 4. Protons on N, O, S and halogens are free to move, so the names are of the starting forms.", "total_charge": -1, "method": {"search": "A learned potential (OrbMol-v2), with a correction for the solvent that we fitted to DFT, searched at random for the complexes, intermediates and saddles, with protons passing directly or by way of the other molecules. It kept only paths on which the named etchant breaks the named bond, though a water may bind the centre too, and which leave the cluster's other bonds whole. So an attack by another of the molecules, on another bond or on a capping group may be faster. Most of that search ran on a quicker network that we taught to copy the potential, which then refined the lowest. All structures are closed shells, so no path by way of radicals, or of the solid's own electrons and holes, was searched.", "structures_and_vibrations": "B3LYP-D4 in PySCF, in a C-PCM continuum of water with SMD's radii (but at least 2 Å for metals), then converged the lowest candidates, followed each saddle downhill to both its ends by relaxations in short steps, and gave the vibrations, by differences of its forces. Its basis is def2-SVP on H to F, and def2-TZVP on heavier atoms without the main groups' f functions, with diffuse functions on N, chalcogens and halogens. Every structure, vibration and energy here is from DFT or beyond. ", "energies": "Final energies are single points by PySCF, in the def2-TZVPD basis with density fitting, in SMD's continuum of water at 25 °C, with SMD18's radii for Br and I and at least 2 Å for each metal. Elements past Kr have def2's scalar-relativistic core potentials, and there is no other relativity, no spin–orbit coupling and no counterpoise correction. The second continuum is C-PCM, with 1.2 times the van der Waals radii (1.32 Å for H, and at least 2.4 Å for metals) and no surface tensions. The values in a vacuum are on the same structures. There most ions with two or more negative charges don't bind their last electrons, which only the basis holds in. CCSD(T) is a composite estimate of its basis limit in a vacuum, with ωB97M-V's solvation energy added: Hartree–Fock in quadruple zeta, MP2's correlation extrapolated from triple and quadruple zeta (both by PySCF), and Psi4's DLPNO-CCSD(T) less its local MP2 in triple zeta, with its normal cut-offs, but for a tight one on pairs and looser ones on triples. The bases are jun-cc-pV(n+d)Z for H, B to F and Al to Cl, cc-pwCVnZ for the d block, and aug-cc-pwCVnZ less its highest diffuse shell for the heavier p block, with core potentials from Cu on. The d block's outer cores and the heavier p block's d shells are correlated, and other cores are frozen. On 14 small reactions of ours, the local approximation was 0.014 eV (0.6% of their mean size) from canonical CCSD(T) on average, and at most 0.04 eV (3%), and bound every complex a little too weakly.", "charges_and_bond_orders": "Charges, Wiberg's bond orders (both in intrinsic atomic orbitals) and frontier levels are ωB97M-V's in SMD. Atoms are numbered by their lines in that point's own structure, and angles are in degrees.", "free_energies": "A free energy adds to each method's energy the zero-point and thermal terms of a rigid rotor and harmonic oscillator, with Grimme's free-rotor entropy for soft modes, at 1 mol/L. Each state is the lowest arrangement that was found for it, with no symmetry number or entropy of conformers, so values are for one bond. Changes of conformer and of hydrogen bonds, the moves of protons away from an intermediate's centre or within the reactants' and products' complexes, and a metal's uptake of water are all taken to be fast.", "barriers_and_rates": "The barrier is the largest rise in free energy along the path, from the separate reactants, their complex, or any intermediate that is reached before that rise's top. B3LYP-D4, with estimated thermal terms, judges which minima off the path are so reached. But where such a minimum seemed deep enough to raise the barrier, and its way in lay within about 30 kJ/mol of that top, ωB97M-V at 25 °C settles it for all methods. Every method's barrier is along the path that is lowest by ωB97M-V, which needn't be its own lowest. Rates are Eyring's, with no tunnelling or recrossing. The continuum is that of pure water at 25 °C at every temperature, which is a rough stand-in for a hot or concentrated bath, and its own entropy is counted in the energy. Bringing molecules together costs a gas's entropy here, so a barrier from the separate reactants probably grows too fast with temperature, by roughly 15 kJ/mol in 100 K, and these rates give no reliable activation energy."}, "known_errors": "These calculations missed their check against measurements, in every method. On 31 measured rates of molecules in water, ωB97M-V's barriers are 13 kJ/mol (17%) off on average, which is over a hundredfold in rate. It orders 49 of 53 clearly different pairs of molecules' rates rightly, but its differences are about as far off as the measured ones are large. Against 19 etch rates of Si, Ge and their compounds, each taken as one site's barrier, it's 27 kJ/mol (30%) off, and orders only 16 of 21 clear pairs rightly, so it doesn't predict selectivities. Its 22 activation energies are 30 kJ/mol (51%) too low on average. No molecule tested an oxidation, fluoride's attack on Si, or any bond of Si or Ge but Si–O, and nothing tested HfO₂, ZrO₂, a low-k film or any III–V compound but AlN. For bonds of Ge, ωB97M-V rightly makes SiGe slower than Si in TMAH, but with a barrier 40 kJ/mol (46%) too high. That of Ge in H₂O₂ is 57 (83%) too high, which wrongly makes it slower than Si there, though it really etches far faster. In our oxidations by peroxides, ωB97M-V is on average 14 kJ/mol (about 12% of the barrier) above CCSD(T) at 100 highest saddles whose O–O is over 1.7 Å, by up to 49, but on average level with it at 292 shorter ones. So a barrier with a long O–O is probably too high, and its choice between two mechanisms with unlike O–O lengths is unreliable. The products' complex is the lowest oxidised form that was found, which may lie further steps beyond the last saddle. In our own tests, three new searches in place of the one, with an earlier and less thorough way of following them up, moved 102 barriers by 4 kJ/mol (6%) on average, 13 of them by over 10, and by at most 26. Converging and vibrating the structures again in a triple-zeta basis on every atom moved 21 smaller cases' barriers by 1.2 kJ/mol (1.4%) on average, and by at most 4. The forces leave out the grid's response. Adding it, on a finer grid, moved 34 structures' free energies by 0.3 kJ/mol on average (0.4% of a typical barrier), and by at most 3.", "separate_reactants": {"about": "The zero of every level is the cluster alone at 1 mol/L, and the etchant together with its waters at 1 mol/L, each in the continuum. The etchant's waters are arranged as in a further search, for forms with fewer hydrogen bonds, whose softer vibrations lower the free energy. ", "cluster": {"centre": "Ge2", "centre's_charge": 0.15, "centre's_neighbours": [{"atoms": "Ge2–Ge3", "group": "GeH₃, which leaves", "length_ang": 2.437, "bond_order": 0.99, "charge": 0.28}, {"atoms": "Ge2–Ge1", "group": "GeH₃", "length_ang": 2.437, "bond_order": 0.99, "charge": 0.28, "angle_from_the_leaving_atom": 111}, {"atoms": "Ge2–H7", "group": "H", "length_ang": 1.546, "bond_order": 0.97, "charge": -0.08, "angle_from_the_leaving_atom": 110}, {"atoms": "Ge2–H8", "group": "H", "length_ang": 1.546, "bond_order": 0.97, "charge": -0.08, "angle_from_the_leaving_atom": 110}], "highest_filled_eV": -9.348, "lowest_empty_eV": 1.337}, "etchant_with_its_waters": {"molecules": "HO₂⁻ + 3 H₂O", "highest_filled_eV": -8.871, "imaginary_modes_counted_as_real_per_cm": ["54i"]}}, "mechanism": "oxidation in one step", "lowest_path_found": [{"point": "the reactants' complex", "molecules": "Ge₃H₈ + HO₂⁻ + 3 H₂O", "free_energy_at_25_C_kJ_per_mol": {"ωB97M-V": 30.6, "PBE0-D3(BJ)": 31.5, "r²SCAN-D4": 30.6, "LC-ωPBE-D3(BJ)": 32.1, "CCSD(T)": 33.1, "ωB97M-V in C-PCM": 41.4}, "energy_without_thermal_terms_by_ωB97M-V_kJ_per_mol": -27.0, "centre": "Ge2", "centre's_charge": 0.14, "centre's_neighbours": [{"atoms": "Ge2–Ge3", "group": "GeH₃, which leaves", "length_ang": 2.436, "bond_order": 1.0, "charge": 0.27}, {"atoms": "Ge2–Ge1", "group": "GeH₃", "length_ang": 2.437, "bond_order": 0.99, "charge": 0.28, "angle_from_the_leaving_atom": 115}, {"atoms": "Ge2–H12", "group": "H", "length_ang": 1.547, "bond_order": 0.97, "charge": -0.07, "angle_from_the_leaving_atom": 108}, {"atoms": "Ge2–H13", "group": "H", "length_ang": 1.547, "bond_order": 0.96, "charge": -0.08, "angle_from_the_leaving_atom": 110}]}, {"point": "saddle 1", "what": "Between the two ends of its descents, Ge2–O4 forms, Ge3–O4 forms, Ge2–Ge3 breaks, O4–O5 breaks and H21 moves from O7 to O5.", "unstable_mode_per_cm": "521i", "that_mode_mostly_changes": ["O4–O5", "Ge2–O4", "Ge3–O4"], "free_energy_at_25_C_kJ_per_mol": {"ωB97M-V": 134.1, "PBE0-D3(BJ)": 122.6, "r²SCAN-D4": 92.2, "LC-ωPBE-D3(BJ)": 164.1, "CCSD(T)": 128.3, "ωB97M-V in C-PCM": 126.3}, "energy_without_thermal_terms_by_ωB97M-V_kJ_per_mol": 67.5, "centre": "Ge2", "centre's_charge": 0.23, "centre's_neighbours": [{"atoms": "Ge2–Ge3", "group": "GeH₃(O), which leaves", "length_ang": 2.583, "bond_order": 0.7, "charge": 0.4}, {"atoms": "Ge2–Ge1", "group": "GeH₃", "length_ang": 2.435, "bond_order": 0.99, "charge": 0.26, "angle_from_the_leaving_atom": 114}, {"atoms": "Ge2–O4", "group": "O(Ge)(O)", "length_ang": 2.278, "bond_order": 0.29, "charge": -0.58, "hydrogen_bonds_accepted": 1, "angle_from_the_leaving_atom": 52}, {"atoms": "Ge2–H12", "group": "H", "length_ang": 1.574, "bond_order": 0.89, "charge": -0.14, "angle_from_the_leaving_atom": 98}, {"atoms": "Ge2–H13", "group": "H", "length_ang": 1.546, "bond_order": 0.95, "charge": -0.09, "angle_from_the_leaving_atom": 123}], "other_changing_bonds": [{"atoms": "Ge3–O4", "length_ang": 2.156, "bond_order": 0.34}, {"atoms": "O4–O5", "length_ang": 1.702, "bond_order": 0.72}]}, {"point": "the products' complex", "molecules": "Ge₂H₆O + GeH₃O⁻ + 3 H₂O", "free_energy_at_25_C_kJ_per_mol": {"ωB97M-V": -304.4, "PBE0-D3(BJ)": -295.5, "r²SCAN-D4": -306.4, "LC-ωPBE-D3(BJ)": -303.3, "CCSD(T)": -308.9, "ωB97M-V in C-PCM": -305.2}, "energy_without_thermal_terms_by_ωB97M-V_kJ_per_mol": -373.9, "centre": "Ge2", "centre's_charge": 0.69, "centre's_neighbours": [{"atoms": "Ge2–Ge3", "group": "GeH₃(O), which leaves", "length_ang": 4.712, "bond_order": 0, "charge": 0.78}, {"atoms": "Ge2–Ge1", "group": "GeH₃", "length_ang": 2.439, "bond_order": 0.96, "charge": 0.24}, {"atoms": "Ge2–O5", "group": "OH", "length_ang": 1.817, "bond_order": 0.77, "charge": -0.89, "hydrogen_bonds_accepted": 1}, {"atoms": "Ge2–H12", "group": "H", "length_ang": 1.547, "bond_order": 0.92, "charge": -0.12}, {"atoms": "Ge2–H13", "group": "H", "length_ang": 1.543, "bond_order": 0.94, "charge": -0.1}]}], "barrier": {"at_25_C_kJ_per_mol": {"ωB97M-V": 134.1, "PBE0-D3(BJ)": 122.6, "r²SCAN-D4": 92.2, "LC-ωPBE-D3(BJ)": 164.1, "CCSD(T)": 128.3, "ωB97M-V in C-PCM": 126.3}, "range_over_the_methods_kJ_per_mol": 71.9, "that_range_as_percent_of_ωB97M-V's_barrier": 54, "by_ωB97M-V_it_runs": "from the separate reactants to saddle 1", "its_parts_by_ωB97M-V_kJ_per_mol": {"energy_in_a_vacuum": 7.2, "the_continuum": 60.3, "zero_point_energy": 7.8, "thermal_enthalpy": -2.7, "minus_T_times_entropy": 61.4}, "the_same_rise_by_the_structures'_B3LYP-D4_kJ_per_mol": 127.1}, "rates": [{"celsius": 25, "barrier_by_ωB97M-V_kJ_per_mol": 134.1, "log10_of_the_rate_per_second_with_1_mol_per_L_of_etchant": {"ωB97M-V": -10.7, "PBE0-D3(BJ)": -8.7, "r²SCAN-D4": -3.4, "LC-ωPBE-D3(BJ)": -16.0, "CCSD(T)": -9.7, "ωB97M-V in C-PCM": -9.3}, "log10_of_the_dilute_rate_constant_from_the_separate_reactants_by_ωB97M-V_L_per_mol_s": -10.7}, {"celsius": 80, "barrier_by_ωB97M-V_kJ_per_mol": 145.1, "log10_of_the_rate_per_second_with_1_mol_per_L_of_etchant": {"ωB97M-V": -8.6, "PBE0-D3(BJ)": -6.9, "r²SCAN-D4": -2.4, "LC-ωPBE-D3(BJ)": -13.0, "CCSD(T)": -7.7, "ωB97M-V in C-PCM": -7.4}}], "net_reaction": {"about": "That bond's reaction with the neutral reagent, between separate molecules in the continuum with no explicit water, each at 1 mol/L but for water, which is pure. The path's own products may differ from these, as by taking up water. Against eight measured equilibria, ωB97M-V's net reactions are 28 kJ/mol (109%) too favourable for the four in which HF replaces a borate's OH, and 6 (47%) off on average for the rest.", "smiles": "OO + [GeH3][GeH2][GeH3] >> O + [GeH3][O][GeH2][GeH3]", "free_energy_at_25_C_kJ_per_mol": {"ωB97M-V": -341.5, "PBE0-D3(BJ)": -325.2, "r²SCAN-D4": -334.5, "LC-ωPBE-D3(BJ)": -339.6, "CCSD(T)": -347.4, "ωB97M-V in C-PCM": -335.0}, "energy_without_thermal_terms_by_ωB97M-V_kJ_per_mol": -354.6}, "other_saddles_or_held_points": {"about": "These are the structures' own B3LYP-D4 energies, with no thermal terms, above the reactants' complex. None is on the paths above.", "list": [{"between": ["the reactants' complex", "an adduct"], "is_a_saddle": true, "energy_kJ_per_mol": 64.5, "changing_bonds_ang": ["Ge–O 2.35"]}, {"between": ["the reactants' complex", "an intermediate with the bond broken and a new group on the centre"], "is_a_saddle": false, "energy_kJ_per_mol": 87.7, "changing_bonds_ang": ["Ge–Ge 4.00"]}, {"between": ["an intermediate with the bond broken and a new group on the centre", "a side reaction's product"], "is_a_saddle": true, "energy_kJ_per_mol": 124.7, "changing_bonds_ang": ["Ge–H 1.74", "O–H 1.40", "O–H 1.57", "O–H 1.02"]}]}, "starts_in_the_search": 8033, "series": ["Ge–GeH₃, with H or GeH₃ on the centre, in which what changes is the number of GeH₃ groups on the centre", "Ge(GeH₃)–GeH₃, with H or OH on the centre, in which what changes is the number of OH groups on the centre", "Ge(GeH₃)–GeH₃, with H or F on the centre, in which what changes is the number of F groups on the centre", "MH₂ with two M′H₃ groups, one of which leaves, in which what changes is the elements M and M′", "GeH₂(GeH₃)–GeH₃ with each etchant"], "structures_ang": {"the separate cluster": ["Ge 0.078 -1.775 1.013", "Ge -0.942 0.286 0.205", "Ge 0.616 1.564 -1.163", "H 1.325 -1.458 1.865", "H -0.905 -2.591 1.881", "H 0.518 -2.656 -0.175", "H -2.202 -0.053 -0.624", "H -1.400 1.145 1.406", "H -0.028 2.865 -1.689", "H 1.074 0.728 -2.376", "H 1.867 1.945 -0.344"], "the reactants' complex": ["Ge 1.451 2.007 0.887", "Ge -0.975 2.223 0.808", "Ge -2.039 1.052 -1.043", "O 1.859 -1.923 0.566", "O 0.565 -1.512 0.019", "O 1.250 -0.426 -2.275", "O -0.983 -1.439 2.146", "O -0.429 -3.733 -0.993", "H 1.881 0.737 1.651", "H 2.073 3.217 1.621", "H 2.061 1.954 -0.528", "H -1.327 3.726 0.697", "H -1.567 1.727 2.149", "H -1.886 -0.475 -0.931", "H -3.549 1.384 -1.067", "H -1.433 1.513 -2.384", "H 0.974 -0.821 -1.389", "H 1.488 0.489 -2.065", "H 2.203 -1.092 0.937", "H -1.100 -0.506 2.377", "H -0.397 -1.431 1.326", "H -0.032 -2.887 -0.616", "H -0.088 -3.784 -1.897"], "saddle 1": ["Ge 1.679 -2.327 0.082", "Ge 0.358 -0.772 1.411", "Ge 1.507 1.507 1.811", "O 0.599 0.948 -0.063", "O 0.463 1.507 -1.665", "O -1.930 2.042 0.295", "O -1.036 -0.564 -2.435", "O -3.324 -0.054 -1.031", "H 3.189 -2.040 0.251", "H 1.359 -2.194 -1.424", "H 1.450 -3.807 0.473", "H 0.431 -1.305 2.890", "H -1.142 -0.908 1.063", "H 2.898 1.722 1.168", "H 0.742 2.849 1.880", "H 1.857 1.225 3.327", "H 1.381 1.344 -1.935", "H -1.017 1.672 0.209", "H -2.492 1.362 -0.131", "H -0.578 -1.347 -2.093", "H -0.449 0.203 -2.172", "H -3.433 -0.756 -0.372", "H -2.512 -0.308 -1.541"], "the products' complex": ["Ge 1.599 0.481 2.525", "Ge 1.399 1.927 0.571", "Ge 0.048 -2.561 0.079", "O -0.515 -0.981 -0.497", "O 1.179 0.907 -0.917", "O -2.111 0.404 1.044", "O -0.512 1.761 -2.936", "O -1.904 -0.680 -2.660", "H 2.385 -0.793 2.158", "H 2.352 1.214 3.655", "H 0.215 0.064 3.061", "H 0.202 2.902 0.668", "H 2.687 2.729 0.290", "H -0.637 -3.692 -0.731", "H -0.300 -2.735 1.579", "H 1.583 -2.674 -0.097", "H 0.539 0.128 -0.732", "H -1.572 0.667 1.804", "H -1.486 -0.149 0.474", "H 0.143 1.565 -2.224", "H -1.083 0.960 -2.929", "H -1.383 -0.856 -1.801", "H -2.827 -0.588 -2.382"]}, "run_times": ["search by a learned potential (OrbMol-v2) plus a model of solvation, 4 runs (11 to 23 atoms): 83 to 1,195 s each on 16 vCPUs (AMD EPYC).", "convergence of saddles, with the descents to their ends, by B3LYP-D4 in C-PCM water, in PySCF, 10 runs (23 atoms): 77 to 1,441 s each on 8 vCPUs (AMD EPYC, Intel Xeon).", "relaxation of the lowest candidates by B3LYP-D4 in C-PCM water, in PySCF, 2 runs (23 atoms): 330 to 418 s each on 8 vCPUs (AMD EPYC).", "vibrations by B3LYP-D4 in C-PCM water, in PySCF, 4 runs (12 to 23 atoms): 108 to 696 s each on 16 vCPUs (AMD EPYC, Intel Xeon).", "relaxation of the lowest candidates by B3LYP-D4 in C-PCM water, in PySCF, 5 runs (3 to 12 atoms): 17 to 158 s each on 4 vCPUs (AMD EPYC, Intel Xeon).", "vibrations by B3LYP-D4 in C-PCM water, in PySCF, 4 runs (3 to 12 atoms): 7 to 227 s each on 4 vCPUs (AMD EPYC).", "search by a learned potential (OrbMol-v2) plus a model of solvation, 2 runs (3 to 4 atoms): 10 to 60 s each on 4 vCPUs (AMD EPYC).", "def2-TZVPD single points in PySCF, in four functionals in SMD water, and in ωB97M-V also in C-PCM and a vacuum, 8 runs (3 to 23 atoms): 18 to 830 s each on 4 vCPUs (AMD EPYC, Intel Xeon)."]}